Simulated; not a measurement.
{"formula": "Ba3SrRu2O9", "space_group": "P-3m1", "property": "magnetic ground state among collinear orders", "method": {"name": "r²SCAN", "program": "dft", "known_error": "On insulators without a U in our tests, it told rightly whether a magnet has a net moment or is an antiferromagnet in 124 of 135, missed measured ordered moments by 0.4 μB on average, and gave an order to 9 of 22 that really have none. Its competing phases and elements may have used any of our builds. Put on one zero, their energies agreed within 0.13 meV per atom in nine of ten, but about one magnetic run in fifty ended in another state."}, "notes": ["The moments are spins alone, and a site's is that within a sphere whose radius is about 0.4 of its atom's shortest bond. That holds only a third to three quarters of a 4d or 5d ion's spin.", "A label such as O2 counts that element's sites, in the structure's order."], "caution": "Some of these results are doubtful; see the notes after them.", "structure": {"cell": {"a": 5.868, "c": 7.411}, "sites": [["Ba", "1a", 0, 0, 0], ["Ba", "2d", "1/3", "2/3", 0.3112], ["Sr", "1b", 0, 0, 0.5], ["Ru", "2d", "1/3", "2/3", 0.8428], ["O", "3e", 0.5, 0, 0], ["O", "6i", 0.1813, 0.8187, 0.6985]], "relaxed_in": "r²SCAN", "starting_structure": "a calculated one from the Alexandria database"}, "values": {"magnetic_order": "antiferromagnetic", "kind_of_order_is_decided_in_this_method": true, "net_moment_μB_per_formula_unit": 0.0, "site_moments_μB": {"Ru": [1.42, -1.42], "O2": [0.15, -0.15]}, "list_of_orders": [{"order": "the ground state's order (spins opposed in all of the Ru–Ru pairs at 4.15 Å and all at 6.10 Å)", "energy_meV_per_magnetic_atom": -109}, {"order": "spins opposed in all of the Ru–Ru pairs at 4.15 Å and none at 6.10 Å", "energy_meV_per_magnetic_atom": -96}, {"order": "spins opposed in 2/3 of the Ru–Ru pairs at 4.15 Å and 2/3 at 6.10 Å", "energy_meV_per_magnetic_atom": -90}, {"order": "spins opposed in 2/3 of the Ru–Ru pairs at 4.15 Å and 1/3 at 6.10 Å", "energy_meV_per_magnetic_atom": -85}, {"order": "parallel spins", "energy_meV_per_magnetic_atom": 0}]}, "ground_state": {"method": "r²SCAN", "program": "dft", "energy_above_hull_meV_per_atom": 0}, "notes_on_the_results": {"notes": ["By their coarse meshes of k-points, the list's energies can be several meV off.", "Spins are opposed in all of the Ru–Ru pairs at 4.11 Å and in none at 5.87 Å. The spins form alternating (001) layers, 2.3 to 5.1 Å apart. The pairs that O bridges at over 140° are Ru–O–Ru at 4.11 Å (180°), all opposed.", "This is the lowest state found from nine collinear starts. The list's distances and energies, per Ru, are from rougher runs with fewer k-points, on the structure relaxed from parallel spins. With the two compared states relaxed and with the full k-points, this state lies 118 meV per Ru below parallel spins. The list leaves out further states, from −58 up.", "Without a U, the gap in r²SCAN of a compound with moments on an open d shell can be several times too narrow.", "The ground state leaves out spin–orbit coupling, which is strong on Ru, and can change or remove the moments, and with them the order and any gap."]}}